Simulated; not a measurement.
{"formula": "SrCaPd4Sn2", "space_group": "P-6m2", "property": "electric field gradients and quadrupole couplings", "method": {"name": "r²SCAN", "program": "our DFT code", "known_error": "In our tests on 74 crystals, 83 quadrupole couplings of various elements lay typically 10% from the measured ones, and within 25% four times in five, though small ones can be far off."}, "notes": ["The gradients are for atoms at rest. Vzz is the tensor's principal value of largest size. A coupling is the size of eQVzz/h, for the isotope's tabulated quadrupole moment Q (Stone, IAEA, INDC(NDS)-0833, 2021). A site's number counts its element's sites in the structure's order.", "Spin–orbit coupling is left out, which can move the gradients at and beside Sn. In our tests it moved some heavy elements' by next to nothing, and Bi's in Bi₂Se₃ by over half."], "caution": "Some of these results are doubtful; see the notes after them.", "values": {"sites": {"Sr": {"Vzz_1e21_V_per_m2": -7.05, "asymmetry": 0.0, "isotope": "87Sr", "quadrupole_coupling_size_MHz": 52.0, "highest_NQR_line_MHz": 8.66}, "Ca": {"Vzz_1e21_V_per_m2": -2.54, "asymmetry": 0.0, "Vzz_axis": "along c (towards a neighbouring Pd)", "isotope": "43Ca", "quadrupole_coupling_size_MHz": 2.51, "highest_NQR_line_MHz": 0.537}, "Pd1": {"Vzz_1e21_V_per_m2": 5.42, "asymmetry": 0.0, "isotope": "105Pd", "quadrupole_coupling_size_MHz": 86.5, "highest_NQR_line_MHz": 25.9}, "Pd2": {"Vzz_1e21_V_per_m2": 8.98, "asymmetry": 0.0, "isotope": "105Pd", "quadrupole_coupling_size_MHz": 143, "highest_NQR_line_MHz": 43.0}, "Sn": {"Vzz_1e21_V_per_m2": 19.2, "asymmetry": 0.0}}}, "structure": {"cell": {"a": 4.592, "c": 9.77}, "sites": [["Sr", "1a", 0, 0, 0], ["Ca", "1d", "1/3", "2/3", 0.5], ["Pd", "2g", 0, 0, 0.3223], ["Pd", "2h", "1/3", "2/3", 0.2043], ["Sn", "2i", "2/3", "1/3", 0.2635]], "relaxed_in": "r²SCAN", "starting_structure": "a calculated one from the Open Quantum Materials Database"}, "ground_state": {"method": "r²SCAN", "program": "our DFT code", "energy_above_hull_meV_per_atom": 20, "magnetic_order": "none"}, "notes_on_the_results": {"notes": ["The gradient at Pd1 and Pd2 is what is left of large parts that cancel. In our repeats of gradients over 0.3 × 10²¹ V/m² that passed our other checks, our DFT code's and VASP's sizes differed by over a quarter at 3 of 36 sites of Pd and 12 of 55 of Pt.", "At Sr, Pd1, Pd2 and Sn, a coarser mesh of k-points may change the gradient by up to a quarter, or by 0.04 × 10²¹ V/m² where it is small."]}, "run_times": {"this_property": ["Our DFT code, r²SCAN single point with electric field gradients (8 atoms, 2,916 k-points): 17 s on 16 vCPUs (AMD EPYC).", "Our DFT code, r²SCAN single point with electric field gradients (8 atoms, 1,372 k-points): 33 s on 4 vCPUs (AMD EPYC).", "Together these used 6.7 vCPU-minutes."]}}